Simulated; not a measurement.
{"formula": "SrMgSi", "space_group": "Pnma", "property": "surface energy and band edges", "of": {"face": "(0 0 1)", "termination": "Sr, with Si at 0.65 Å beneath it as cut"}, "method": {"name": "r²SCAN on a slab, with HSE06 for the band edges that are marked so", "program": "dft", "known_error": "In our tests on ten faces, ionisation energies were on average 0.4 eV off in HSE06 and 0.8 in r²SCAN, and up to 1.1 and 1.7 too low (MgO), and seven faces' affinities 0.3 and 0.4 eV off on average, and up to 0.9 and 1.2; the surface energy is untested."}, "notes": ["The cut breaks 16.7 Sr–Mg (3.36 to 3.38 Å), 11.1 Sr–Si (3.31 Å) and 5.6 Mg–Si (2.98 Å) bonds per nm², for the two new faces together.", "The Sr–Mg pairs were taken for bonds by their distances alone. Here those atoms are at most weakly bonded to each other, so those pairs are better read as contacts.", "The slab is bare and stoichiometric. A learned potential (PET-OMat) chose its cut and starting positions, from which r²SCAN relaxed it, with its middle held. A reconstruction may have been missed.", "The remaining notes are on the crystal's structure and ground state.", "A real form can lie above another if it is made at high pressure or temperature. DFT can also misrank two forms, as r²SCAN puts rutile above anatase, and hcp Co above bcc."], "caution": "The crystal's structure or ground state is in some doubt; see the notes after the results.", "structure": {"cell": {"a": 7.82, "b": 4.597, "c": 8.476}, "sites": [["Sr", "4c", 0.0139, 0.25, 0.1843], ["Mg", "4c", 0.1427, 0.25, 0.5646], ["Si", "4c", 0.2824, 0.25, 0.8923]], "relaxed_in": "r²SCAN", "starting_structure": "a calculated one from the Materials Project", "slab": {"atoms": 36, "thickness_A": 25.4, "surface_cell": {"a": 4.6, "b": 7.82, "gamma": 90.0}}}, "values": {"surface_energy_J_per_m2": 0.8, "ionisation_energy_eV": 2.11, "electron_affinity_eV": 1.87, "ionisation_energy_hse06_eV": 2.19, "electron_affinity_hse06_eV": 1.83, "gap_at_face_eV": 0.24, "tensile_surface_stress_averaged_over_directions_N_per_m": 0.7, "outer_atoms_move_out_from_slab_middle_A": {"Sr": 0.09}}, "ground_state": {"method": "r²SCAN", "program": "dft", "energy_above_hull_meV_per_atom": 12, "magnetic_order": "none"}, "notes_on_the_results": {"notes": ["The remaining notes are on the crystal's structure and ground state.", "The crystal lies 12 meV per atom above another structure of this formula, one built by analogy with a form of BaMgSi, in space group P4/nmm.", "In r²SCAN, a gap as narrow as this crystal's is often half the real one, or less."]}, "run_times": {"this_property": ["The learned potential PET-OMat, first guess at the structure, which DFT may not use (12 atoms): 7 s on 4 vCPUs (Intel Xeon).", "The learned potential PET-OMat, screening and relaxations of candidate slabs, 3 runs (at most 128 atoms): from 28 s (1 face) to 2.8 min (14 faces) on 16 vCPUs (Intel Xeon), summing to 3.8 min.", "r²SCAN relaxation in a fixed cell, 6 runs (cell with vacuum): from 16 s (24 atoms, 15 k-points, 5 steps) to 32 s (36 atoms, 15 k-points, 4 steps) on 16 vCPUs (AMD EPYC), summing to 2.1 min.", "r²SCAN single point, 5 runs (cell with vacuum): from 13 s (24 atoms, 21 k-points) to 39 s (36 atoms, 21 k-points) on 16 vCPUs, summing to 2.0 min.", "r²SCAN single point, 7 runs: from 11 s (12 atoms, 126 k-points) to 63 s (24 atoms, 28 k-points, cell with vacuum) on 4 vCPUs (AMD EPYC), summing to 3.1 min.", "r²SCAN single point with band energies, 3 runs (36 atoms, cell with vacuum): from 31 s (21 k-points, bands at 18 k-points) to 59 s (28 k-points, bands at 22 k-points) on 16 vCPUs (AMD EPYC), summing to 2.1 min.", "r²SCAN single point with band energies, 2 runs (12 atoms, bands at 1 k-point): 9 s (54 k-points) and 9 s (72 k-points) on 4 vCPUs (AMD EPYC).", "HSE06 single point with band energies, 2 runs (12 atoms, 54 k-points, bands at 4 k-points): 21 to 25 s each on 16 vCPUs (AMD EPYC).", "HSE06 single point, 3 runs (24 atoms, cell with vacuum): from 5.1 min (8 k-points) to 5.8 min (12 k-points) on 16 vCPUs (AMD EPYC), summing to 16 min.", "Together these used 7.4 vCPU-hours.", "These runs were for 3 cuts of its faces together."]}}